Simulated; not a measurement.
{"series": "Zr on Hf's site in different crystals", "what_changes": "the host, in order of its band gap", "about": "These values are gathered from the members' own records, and the series may have further members that aren't given here. A pair of members is compared in the methods that have both. The methods disagree on it if two put it in opposite orders, each by more than any stated margin, and it's otherwise too close to tell if one is within that margin. Signs are counted likewise. A percentage is null where the mean size is within the margin. Agreement between methods doesn't show that they're right.", "quantities": [{"quantity": "the acceptor level, at which it turns negative, in eV above the valence-band top", "methods_and_checks": ["Each member is one guest atom in a supercell at one k-point, corrected for the cell's size, and usually by a larger cell in r²SCAN, which in narrow gaps has four. With VASP its structures were searched for in PBEsol and relaxed in r²SCAN, with rVV10 where that is named. The hybrids HSE06 and DD-RSH-CAM, in our DFT code, start mainly from those and from each other's, and r²SCAN's levels are set against HSE06's band edges, so the three aren't independent. Spin–orbit coupling is left out. Where an element has several sites, members may be on different ones. A value that isn't settled is left out, and the members' own records have further doubts. On 104 measured levels r²SCAN was 14% of the gap off on average, which passed our mark. It missed on 3d metals on a site and in Ge. On 105 measured levels HSE06 was 13% of the gap off on average, which passed our mark. It missed on 3d metals on a site, on interstitials and in Ge. On 98 measured levels DD-RSH-CAM was 16% of the gap off on average, which passed our mark. It missed on 3d metals on a site, on interstitials, in Ge, on single acceptors, on interstitial hydrogen and on 3d metals. The tests of the method as it's run here weren't blind: the calculation, and our rules for which values count, were refined after results on those cases had been seen, though nothing was fitted to them. In earlier blind tests against measurement, all three passed our mark on hydrogen and missed it on single donors, and r²SCAN passed it on 3d metals and missed it on single acceptors. A level in the gap is never negative, so the tally of signs says nothing here."], "members": [{"member": "HfS2 (P-3m1)", "note": "None was found in each method."}, {"member": "HfO2 (P2_1/c)", "r²SCAN": 5.38, "HSE06": 5.58, "DD-RSH-CAM": 6.34}, {"member": "HfO2 (Pca2_1)", "note": "It is (0/−4) in each method.", "r²SCAN": 5.48, "HSE06": 5.6, "DD-RSH-CAM": 6.3}, {"member": "HfSiO4 (I4_1/amd)", "note": "It isn't settled in HSE06.", "r²SCAN": 6.5, "DD-RSH-CAM": 7.48}], "agreement": {"margin": 0.05, "all methods": {"on_each_member's_sign": {"agree": 3, "disagree": 0}, "on_each_pair's_order": {"agree": 2, "disagree": 0, "too_close_to_tell": 1}}, "DD-RSH-CAM against r²SCAN": {"on_each_member's_sign": {"agree": 3, "disagree": 0}, "on_each_pair's_order": {"agree": 2, "disagree": 0, "too_close_to_tell": 1}, "mean_difference": 0.92, "mean_absolute_difference_as_percent_of_the_mean_size": 15.9, "mean_absolute_difference_in_changes_between_members_as_percent_of_their_mean_size": 14.3}, "HSE06 against r²SCAN": {"on_each_member's_sign": {"agree": 2, "disagree": 0}, "on_each_pair's_order": {"agree": 0, "disagree": 0, "too_close_to_tell": 1}, "mean_difference": 0.16, "mean_absolute_difference_as_percent_of_the_mean_size": 2.9, "mean_absolute_difference_in_changes_between_members_as_percent_of_their_mean_size": 80.0}}}, {"quantity": "formation energy from the elements at 0 K, with the Fermi level in mid-gap, in eV", "methods_and_checks": ["The guest comes from its element at 0 K, and any atom that it replaces returns to its own, so no compound limits their chemical potentials. The Fermi level is in the middle of HSE06's gap, and each method has its own lowest charge there. The elements have r²SCAN's structures and magnetic orders in each method, but for weak moments and moves worth under 0.05 eV, and any change that r²SCAN found in a larger supercell is added in each. Unless it's noted otherwise, the r²SCAN and rev-vdW-DF2 values are VASP's, shifted by our DFT code's difference from it on single points in r²SCAN. The HSE06 value comes from the same code and supercells as its levels, with no dispersion forces. The rev-vdW-DF2 value comes from single points in VASP on r²SCAN's structures and spins, at each charge within 0.5 eV of the lowest in r²SCAN. HSE06's and rev-vdW-DF2's formation energies haven't been checked against measurements."], "members": [{"member": "HfS2 (P-3m1)", "note": "HSE06's value rests on elemental Hf and Zr, and a hybrid is poorly suited to a metal with partly filled d bands.", "r²SCAN+rVV10": 0.02, "HSE06": 0.04, "rev-vdW-DF2": -0.01}, {"member": "HfO2 (P2_1/c)", "note": "HSE06's value rests on elemental Hf and Zr, and a hybrid is poorly suited to a metal with partly filled d bands.", "r²SCAN": 0.17, "HSE06": 0.12, "rev-vdW-DF2": 0.14}, {"member": "HfO2 (Pca2_1)", "note": "HSE06's value rests on elemental Hf and Zr, and a hybrid is poorly suited to a metal with partly filled d bands.", "r²SCAN": 0.17, "HSE06": 0.12, "rev-vdW-DF2": 0.14}, {"member": "HfSiO4 (I4_1/amd)", "r²SCAN": 0.17, "rev-vdW-DF2": 0.15}], "agreement": {"margin": 0.1, "all methods": {"on_each_member's_sign": {"agree": 3, "disagree": 0, "too_close_to_tell": 1}, "on_each_pair's_order": {"agree": 0, "disagree": 0, "too_close_to_tell": 5}}, "HSE06 against rev-vdW-DF2": {"on_each_member's_sign": {"agree": 2, "disagree": 0, "too_close_to_tell": 1}, "on_each_pair's_order": {"agree": 0, "disagree": 0, "too_close_to_tell": 3}, "mean_difference": 0.00333, "mean_absolute_difference_as_percent_of_the_mean_size": null, "mean_absolute_difference_in_changes_between_members_as_percent_of_their_mean_size": 46.7}, "r²SCAN against rev-vdW-DF2": {"on_each_member's_sign": {"agree": 3, "disagree": 0}, "on_each_pair's_order": {"agree": 0, "disagree": 0, "too_close_to_tell": 3}, "mean_difference": 0.0267, "mean_absolute_difference_as_percent_of_the_mean_size": 18.6, "mean_absolute_difference_in_changes_between_members_as_percent_of_their_mean_size": null}}}]}